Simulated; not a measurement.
{"material": "amorphous Hf₉₃Ti₇ oxide", "nominal_atomic_percent": {"Hf": 31.0, "O": 66.67, "Ti": 2.33}, "how_its_cells_were_made": "The learned potential PET-MAD-S 1.6 cooled 6 melts of about 100 atoms (starting temperature 4300 to 4500 K) at 95 to 280 K/ps, with its pressure corrected to DFT's, to 45% of their starting temperature, and then to 300 K in a few ps. VASP, in r²SCAN+rVV10 without spin, then relaxed each glass's atoms and volume at 0 K. Springs kept the hot anions from pairing. So fast a quench leaves more disorder than a real glass has, and the composition may really crystallise or unmix.", "cell": "Number 1 of 6. One cell's values scatter about the glass's.", "atoms_in_the_cell": {"Hf": 31, "O": 66, "Ti": 2}, "structure": {"method": "A learned potential's quench, last relaxed in r²SCAN+rVV10 by our DFT code.", "cubic_cell_side_angstrom": 10.603, "positions_angstrom": {"Hf": [[9.12, 9.33, 9.9], [6.21, 4.25, 2.51], [0.32, 9.11, 7.04], [3.55, 5.52, 9.78], [8.3, 0.45, 7.29], [7.52, 6.62, 8.55], [1.52, 3.56, 6.37], [2.91, 2.59, 3.64], [6.02, 0.01, 10.35], [4.15, 2.55, 10.27], [1.82, 9.27, 3.92], [2.79, 0.66, 6.87], [4.52, 10.35, 2.56], [8.09, 5.99, 5.31], [2.72, 10.25, 9.9], [0.7, 0.71, 1.6], [1.41, 4.29, 1.09], [10.51, 2.16, 8.98], [2.54, 6.67, 6.44], [6.53, 7.47, 1.31], [8.17, 1.5, 2.02], [3.52, 6.29, 3.2], [6.49, 1.31, 4.76], [5.55, 8.89, 5.8], [6.66, 3.36, 8.32], [10.55, 5.98, 8.48], [5.06, 4.53, 5.8], [10.13, 1.03, 4.67], [1.59, 7.61, 0.81], [8.8, 4.72, 0.52], [0.18, 5.76, 3.76]], "O": [[6.07, 7.95, 7.66], [6.47, 5.3, 7.11], [1.95, 4.68, 3.14], [1.94, 9.66, 1.22], [9.27, 4.73, 4.41], [9.21, 6.24, 9.85], [1.1, 5.48, 5.61], [3.38, 1.32, 8.7], [7.55, 5.69, 1.74], [4.18, 6.73, 5.22], [5.97, 2.77, 6.34], [4.78, 3.61, 1.26], [2.97, 5.91, 1.17], [3.18, 2.34, 5.73], [7.45, 8.12, 10.18], [10.05, 1.85, 2.77], [3.7, 6.76, 8.13], [8.61, 1.76, 5.78], [6.47, 0.55, 1.62], [6.52, 5.11, 4.47], [10.4, 5.41, 1.74], [4.27, 4.27, 3.89], [7.26, 7.92, 5.04], [10.53, 8.34, 0.19], [10.01, 0.06, 8.4], [6.54, 10.55, 6.45], [3.19, 4.7, 6.76], [1.18, 10.6, 5.59], [9.38, 0.39, 0.68], [1.91, 2.44, 1.79], [0.0, 9.95, 3.27], [1.51, 7.34, 2.91], [1.89, 9.83, 8.1], [9.28, 8.25, 8.17], [3.77, 9.67, 6.08], [4.06, 0.7, 0.61], [1.1, 1.85, 7.39], [2.57, 0.49, 3.26], [8.9, 5.97, 7.16], [1.12, 7.34, 7.76], [5.79, 9.99, 4.1], [0.31, 4.07, 8.01], [5.27, 6.3, 2.39], [4.67, 9.8, 9.07], [3.05, 8.15, 10.11], [10.37, 3.41, 0.04], [9.34, 9.85, 5.87], [5.98, 1.9, 9.57], [5.39, 6.62, 10.11], [1.15, 1.0, 10.22], [4.81, 4.09, 8.99], [7.64, 3.2, 1.12], [0.94, 2.64, 4.69], [8.51, 2.31, 8.37], [7.16, 2.68, 3.48], [7.42, 4.76, 9.49], [1.36, 5.95, 10.01], [7.53, 10.44, 9.11], [5.29, 9.03, 1.07], [2.54, 3.76, 10.07], [1.45, 8.12, 5.5], [8.19, 0.27, 3.78], [7.89, 8.49, 2.39], [3.66, 8.56, 3.24], [4.76, 1.63, 3.62], [9.56, 7.31, 4.33]], "Ti": [[8.52, 8.9, 3.99], [4.75, 7.98, 9.03]]}}, "density": {"method": "The volume that VASP's r²SCAN+rVV10 gave after the learned potential's quench.", "known_error": "It was 4% from the measured density (root mean square) in 45 oxide glasses and dense films.", "g_per_cm3": 9.31}, "thermal_conductivity": {"method": "Calculated by the harmonic theory of Allen and Feldman, in r²SCAN+rVV10 without spin, by our plane-wave PAW DFT code. That relaxed the cell's atoms again at its volume, to 0.003 eV/Å, and found its force constants by perturbation theory, at 500 eV and Γ. They were interpolated to 4×4×4 wavevectors, with the long-ranged forces of the Born charges. A mode's diffusivity sums its couplings to the others by the heat flux, and we gave that sum's delta function a Gaussian's standard deviation of 1.1 meV, which is four spacings of the lower half of the modes. The modes have Bose–Einstein statistics, and the structure is frozen at every temperature. Anharmonicity, the long free paths of sound waves, any electrons' heat and a film's interfaces are left out.", "known_error": "It usually reads low, and it failed its check on films. For about 55 bulk oxide glasses at room temperature, it gave a median 0.8 of the measured value, and 0.65 to 1.1 for eight in ten. About a quarter of those were measured as diffusivities, which we multiplied by our own heat capacities. For 19 oxide and nitride films the median was 0.8 too, but that range was 0.5 to 1.6, and it predicted the changes between one laboratory's films no better than assuming none. In–Zn and In–Ga–Zn oxides read 0.45 to 0.75, and no oxide of Hf or Zr could be checked. Other temperatures are nearly unchecked, and the cold values can be much lower still, as Si₃N₄'s was at 100 K.", "cautions": ["Some of these results are doubtful; see the notes after them."], "at_300_k_w_per_m_k": 0.904, "along_x_y_and_z_at_300_k_w_per_m_k": [0.922, 0.884, 0.907], "by_temperature_w_per_m_k": {"100 K": 0.446, "150 K": 0.613, "200 K": 0.742, "250 K": 0.836, "300 K": 0.904, "400 K": 0.989, "500 K": 1.04, "600 K": 1.07}, "notes_on_the_results": {"cautions": ["In this cell, the Bragg reflections are near or over our limit for a glass, so there may be some crystalline order.", "In this cell, some interpolated modes away from Γ are imaginary, and are left out."]}}, "dielectric_response": {"method": "Perturbation theory in r²SCAN+rVV10 by our DFT code, on a shifted 2×2×2 mesh, with the ions' part from the harmonic modes at Γ. One soft mode can dominate that part in a cell.", "known_error": "These weren't themselves checked against measurements. In 356 oxide cells both constants were a median 2% above those of a method in VASP, whose static constant erred by about 25% against measured oxides. That one was 1.6 to 1.8 times too high for five of nine films with much La or Zr, and only 0.4 to 0.6 of the four highest measured constants, those of Nb₂O₅, SrTa₂O₆, LaLuO₃ and a bismuth borate.", "electronic_dielectric_constant": 4.54, "static_dielectric_constant": 23.4, "mean_born_charges_e": {"Hf": 5.07, "O": -2.53, "Ti": 4.97}}, "notes_on_the_results": {"remarks": ["1 of the 6 melts showed Bragg peaks at first, and ended amorphous only when cooled again, faster."]}, "run_times": ["r²SCAN+rVV10 relaxation, perturbation theory with a field and Allen–Feldman sums in our DFT code (99 atoms): 873 s on 16 vCPUs (AMD EPYC)."]}